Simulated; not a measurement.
{"formula": "V5CrGe2", "space_group": "P-4m2", "property": "orbital make-up of the electronic states", "method": {"name": "r²SCAN, with Löwdin's projections of the states", "program": "our DFT code", "known_error": "In our tests on 61 crystals, our DFT code and VASP agreed within 0.05 eV on a centre and 1 point on a share nine times in ten, but another choice of orbitals often changes a share by 10 to 60% of itself, and typically moves a centre by 0.1 eV, or by 0.3 for an early metal's d and 0.7 for a metal's p."}, "notes": ["Our DFT code projects the states on free atoms' orbitals, made orthogonal by Löwdin's method, and our own script averages over energy, so counts and shares are approximate.", "A shell's centre is the mean energy of the middle 80% of its filled states, over all its element's atoms, and its marks are the means around their 10% and 90% points. Its count includes its share of the bonds, so a formally empty shell has one too.", "Energies are from the Fermi level, and states are counted down to −17 eV. A shell may have gaps between its marks, so its centre is a mean and needn't be a level. Weight in a distant band can pull a mark far out, and the centre too.", "Densities of states are of both spins, and are converged to about 5%, except beside narrow peaks and in dips. Those at the Fermi level are averaged over about 0.1 eV, so beside a steep edge they take in its tail.", "The rest of the states lies in shells that aren't named, such as most elements' outer s, or in no orbital, as between the atoms. Most metals' empty p shells aren't projected on, so their neighbours' counts and shares take in part of that weight.", "The remaining notes are on the crystal's structure and ground state.", "r²SCAN puts the magnetic metals Cr, Fe and Co too low in energy beside many of their compounds, so one that has been made can seem unstable, most of all where that element is among its competing phases.", "r²SCAN can give a metal moments that are too large, or that the real one lacks, and can choose the wrong order."], "values": {"filled_shells": {"V 3d": {"electrons_per_atom": 4.0, "centre_eV": -1.56, "lower_mark_eV": -3.9, "upper_mark_eV": -0.2}, "Cr 3d": {"electrons_per_atom": 5.2, "centre_eV": -1.78, "lower_mark_eV": -3.9, "upper_mark_eV": -0.4}, "Ge 4s": {"electrons_per_atom": 1.3, "centre_eV": -9.68, "lower_mark_eV": -10.4, "upper_mark_eV": -7.1}, "Ge 4p": {"electrons_per_atom": 3.2, "centre_eV": -3.69, "lower_mark_eV": -5.3, "upper_mark_eV": -1.5}}, "states_at_the_fermi_level_per_eV_per_atom": 0.96, "mean_states_per_eV_per_atom_in_ranges_from_the_fermi_level": {"−1.5 to 0 eV": 1.13, "−0.3 to 0 eV": 1.44, "0 to 0.3 eV": 0.58, "0 to 1.5 eV": 0.63}, "shares_at_the_fermi_level_percent": {"V 3d": 77, "Cr 3d": 14, "Ge 4p": 3, "the rest": 6}, "states_at_the_fermi_level_per_eV_per_atom_of_its_element": {"V 3d": 1.18, "Cr 3d": 1.1, "Ge 4s": 0.01, "Ge 4p": 0.12}}, "structure": {"cell": {"a": 4.718, "c": 4.708}, "sites": [["V", "1a", 0, 0, 0], ["V", "4k", 0.253, 0.5, 0.2497], ["Cr", "1d", 0, 0, 0.5], ["Ge", "2g", 0, 0.5, 0.7508]], "relaxed_in": "r²SCAN", "starting_structure": "a calculated one from the Open Quantum Materials Database"}, "ground_state": {"method": "r²SCAN", "program": "our DFT code", "energy_above_hull_meV_per_atom": 8, "magnetic_order": "antiferromagnetic"}, "notes_on_the_results": {"notes": ["Within 1.5 eV of the Fermi level the density of states, per eV and atom and averaged over about 0.1 eV, is highest (1.55) at −0.20 eV. It stays above half of that from −1.03 to +0.08 eV. Within 1.5 eV of the Fermi level it is lowest (0.38) at +0.30 eV."]}, "run_times": {"this_property": ["Our DFT code, r²SCAN single point with density of states (16 atoms, 288 k-points, 1,400-point k-mesh for the density of states, spin-polarised): 1.8 min on 16 vCPUs (AMD EPYC)."]}}